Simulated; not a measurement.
{"formula": "Mg3HgTe4", "space_group": "P-43m", "property": "doping limits", "method": {"name": "r²SCAN+rVV10 supercells of the charged native defects, at one k-point, corrected for their size, and set against HSE06's band edges", "program": "VASP 6.6.1, with our DFT code for the band edges and the permittivity, and pydefect 0.10.1 for the correction", "known_error": "Where two crystals' limits differed by 0.75 eV or more, the one with the lower value had reached the higher measured carrier density in 26 of 26 p-type pairs, mostly against three oxides, and 36 of 47 n-type ones, and in wide gaps the limits can be too hopeful by 0.7 eV or more."}, "notes": ["The limits are from vacancies of Mg, Hg and Te; interstitial Mg, Hg and Te; the antisites Te on Mg, Te on Hg, Mg on Te and Hg on Te. Net charges are in brackets, with any spin. With its electrons paired, each is taken at its usual charges, or, if it has none, at growing charges of both signs, up to one that is too great for it, and beyond 4 only as far as its ions' full charges lead. Unpaired electrons are tried where one of those states has a level for them. A listed state needn't be the defect's stable one anywhere in the gap, and at a high charge may include carriers that the host traps beside it. The supercell has 48 atoms, and its images lie 11.2 Å apart. There, at one mean-value k-point, away from Γ, VASP relaxed 47 defect structures with PBEsol, and then, with r²SCAN+rVV10, each defect's best at each charge that it held. A relaxation stops, often at its first step in the second functional, once it is predicted to gain under 4 meV more in the first or 8 meV in the second, and that gain is counted. One that runs out of steps may have up to 50 meV left. The size correction (after Kumagai and Oba) uses a static permittivity of 10.0.", "A limit is the Fermi level at which the first of these native defects costs nothing, and says nothing of whether a dopant dissolves or is shallow.", "The remaining notes are on the crystal's structure and ground state.", "The gap in r²SCAN+rVV10 is typically 20 to 30% too narrow, by our tests.", "With spin–orbit coupling a gap in r²SCAN+rVV10 is usually too narrow, so it needn't be nearer the real one than the gap without."], "caution": "Some of these results are doubtful; see the notes after them.", "structure": {"cell": {"a": 6.459}, "sites": [["Mg", "3c", 0, 0.5, 0.5], ["Hg", "1a", 0, 0, 0], ["Te", "4e", 0.2538, 0.2538, 0.2538]], "relaxed_in": "r²SCAN+rVV10", "starting_structure": "a calculated one, made by putting other elements into a structure from the Materials Project or the Crystallography Open Database and relaxing it with the learned potential PET-OMat"}, "values": {"host_band_gap_eV": 1.99, "p_type_limit_above_valence_band_eV": 0.35, "n_type_limit_below_conduction_band_eV": 0.01, "growth_for_these_limits": "the best for each doping"}, "ground_state": {"method": "r²SCAN+rVV10", "program": "our DFT code", "energy_above_hull_meV_per_atom": 10, "magnetic_order": "none"}, "notes_on_the_results": {"notes": ["Aligned by the mean electrostatic potential, HSE06's valence-band top lies 0.25 eV below r²SCAN+rVV10's, and its conduction-band bottom 0.18 eV above r²SCAN+rVV10's, whose gap is 1.55 eV with the supercell's settings. These values leave out spin–orbit coupling, which narrows the ground state's gap by 0.24 eV. The chemical potentials are bounded by the crystal's competing phases, calculated in our DFT code with r²SCAN+rVV10 at 0 K. Any lower form of its own formula is ignored. These energies put the crystal 10 meV per atom above its competing phases of other formulas, which is within the functional's error, so it is taken as level with them, which narrows the chemical potentials' range or fixes them.", "p-type limit: 0.35 eV, counted from the valence-band top into the gap. With the Fermi level there, interstitial Mg (2+) costs nothing. This is with chemical potentials, counted from the elements at 0 K, of −1.97 eV for Mg, −0.23 eV for Hg and −0.09 eV for Te, in equilibrium with solid HgTe from the Materials Project, solid MgTe from the Materials Project and solid MgTe₂ from the Materials Project.", "In that growth, with the Fermi level at the valence-band top, the formation energies, in the order in which the donors would pin it, are −0.70 eV for interstitial Mg (2+), −0.66 eV for interstitial Hg (2+), 0.37 eV for Te on Mg (2+), 0.54 eV for Te on Hg (2+), 0.82 eV for Te on Mg (3+, spin 1/2), 0.72 eV for the Te vacancy (2+), 0.73 eV for Hg on Te (2+), 1.91 eV for Mg on Te (4+), 0.60 eV for interstitial Hg (+, spin 1/2), 2.29 eV for Mg on Te (3+, spin 1/2), 0.88 eV for Te on Mg (+, spin 1/2), 0.93 eV for Te on Hg (+, spin 1/2), 2.87 eV for Mg on Te (2+) and 2.04 eV for Hg on Te (+, spin 1/2). Where a defect costs more at a greater charge, by these energies it never takes that charge with the Fermi level in the gap. For a lower form of Mg on Te (4+) there is only a rough estimate from PBEsol, by which it would pin the Fermi level later. Interstitial Mg (2+) has 4 Te at 2.79 Å and 6 Mg at 3.33 Å.", "n-type limit: 0.01 eV, counted from the conduction-band bottom into the gap. With the Fermi level there, the Mg vacancy (2−) costs nothing. By HSE06's edges that is too near the edge to tell whether n-type doping is hindered. This is with chemical potentials, counted from the elements at 0 K, of −1.74 eV for Mg, 0.00 eV for Hg and −0.32 eV for Te, in equilibrium with elemental Hg, solid HgTe from the Materials Project and solid MgTe from the Materials Project.", "In that growth, with the Fermi level at the conduction-band bottom, the formation energies, in the order in which the acceptors would pin it, are −0.02 eV for the Mg vacancy (2−), 0.14 eV for the Hg vacancy (2−), 1.09 eV for the Mg vacancy (−, spin 1/2), 1.21 eV for the Hg vacancy (−, spin 1/2), 2.75 eV for interstitial Te (2−), 2.80 eV for the Te vacancy (2−), 3.09 eV for Hg on Te (2−), 6.67 eV for Mg on Te (3−, spin 1/2), 2.45 eV for Hg on Te (−, spin 1/2), 2.46 eV for the Te vacancy (−, spin 1/2), 2.51 eV for interstitial Te (−, spin 1/2), 5.52 eV for Mg on Te (2−) and 5.03 eV for Mg on Te (−, spin 1/2). Where a defect costs more at a greater charge, by these energies it never takes that charge with the Fermi level in the gap. For Mg on Te (4−) and Hg on Te (4−) there is only a rough estimate from PBEsol, by which each would pin the Fermi level later. Around the Mg vacancy (2−), its 4 nearest Te (at first 2.78 Å away) move about 0.25 Å inwards.", "Te on Mg (4+), Te on Hg (4+), Te on Hg (3+), Hg on Te (4+) and Hg on Te (3+) are left out, since each doesn't hold that charge here, and takes electrons from the valence band or from distant atoms. Whether a defect holds a charge was tested only in PBEsol or r²SCAN, so a state that is left out might be held with the Fermi level between r²SCAN's band edge and HSE06's. A hole or an electron in a wide orbital that is made of a band's own states is taken to move with that band's edge from r²SCAN to HSE06. The formation energies above include that change, which is 0.36 eV for Mg on Te (3−, spin 1/2)."]}, "run_times": {"this_property": ["Our DFT code, r²SCAN single point, 2 runs (8 atoms): 6 s (128 k-points) and 9 s (32 k-points) on 4 vCPUs (AMD EPYC).", "Our DFT code, r²SCAN single point with band energies, 3 runs (8 atoms): from 5 s (32 k-points, bands at 4 k-points) to 6 s (5×5×5 k-mesh, bands at 4 k-points) on 4 vCPUs, summing to 17 s.", "Our DFT code, HSE06 single point (8 atoms, 32 k-points): 12 s on 16 vCPUs (AMD EPYC).", "Our DFT code, r²SCAN DFPT Γ-point phonons, permittivity and Born charges with their ground state (8 atoms, 54 k-points, further k-points of its own for the field's response): 3.1 min on 4 vCPUs (Intel Xeon Platinum 8488C).", "pydefect, finite-size charge corrections, 75 runs: 1 to 3 s each on 4 vCPUs (AMD EPYC), summing to 2.7 min.", "Its runs, timed or not, include those on the perfect crystal, and any on an element, but not those behind its hull of competing phases."]}}